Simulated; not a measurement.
{"formula": "Pt2AgAu4", "space_group": "P1", "property": "electric field gradients and quadrupole couplings", "method": {"name": "r²SCAN", "program": "dft", "known_error": "These runs use's own PAW data, which differ from the ground state's."}, "notes": ["The gradients are for atoms at rest. Vzz is the tensor's principal value of largest size. A coupling is the size of eQVzz/h, for the isotope's tabulated quadrupole moment Q (Stone, IAEA, INDC(NDS)-0833, 2021). A site's number counts its element's sites in the structure's order.", "Spin–orbit coupling is left out, which can move the gradients at and beside Pt and Au. In our tests it moved some heavy elements' by next to nothing, and Bi's in Bi₂Se₃ by over half."], "caution": "Some of these results are doubtful; see the notes after them.", "structure": {"cell": {"a": 4.976, "b": 6.419, "c": 7.594, "alpha": 85.23, "beta": 77.49, "gamma": 82.55}, "sites": [["Pt", "1a", 0, 0, 0], ["Pt", "1a", 0.1388, 0.7245, 0.724], ["Pt", "1a", 0.5709, 0.8551, 0.8617], ["Pt", "1a", 0.8586, 0.2822, 0.2863], ["Ag", "1a", 0.2834, 0.4318, 0.4327], ["Ag", "1a", 0.4299, 0.1415, 0.1448], ["Au", "1a", 0.0718, 0.8612, 0.3593], ["Au", "1a", 0.2171, 0.5745, 0.0751], ["Au", "1a", 0.3513, 0.2867, 0.7905], ["Au", "1a", 0.4968, 0.0012, 0.504], ["Au", "1a", 0.6483, 0.7121, 0.2174], ["Au", "1a", 0.7126, 0.5709, 0.5775], ["Au", "1a", 0.7887, 0.4273, 0.9346], ["Au", "1a", 0.9213, 0.1426, 0.6457]], "relaxed_in": "r²SCAN", "starting_structure": "a calculated one from the Alexandria database"}, "values": {"sites": {"Pt1": {"Vzz_1e21_V_per_m2": 3.02, "asymmetry": 0.74}, "Pt2": {"Vzz_1e21_V_per_m2": -2.7, "asymmetry": 0.67}, "Pt3": {"Vzz_1e21_V_per_m2": -3.6, "asymmetry": 0.75}, "Pt4": {"Vzz_1e21_V_per_m2": 2.19, "asymmetry": 0.99}, "Ag1": {"Vzz_1e21_V_per_m2": -1.72, "asymmetry": 0.33}, "Ag2": {"Vzz_1e21_V_per_m2": -2.46, "asymmetry": 0.72}, "Au1": {"Vzz_1e21_V_per_m2": -4.74, "asymmetry": 0.87, "Vzz_axis": "at 48° to its shortest bond (to Pt)", "isotope": "197Au", "quadrupole_coupling_size_MHz": 62.7, "highest_NQR_line_MHz": 35.1}, "Au2": {"Vzz_1e21_V_per_m2": -4.7, "asymmetry": 0.23, "Vzz_axis": "towards a neighbouring Pt", "isotope": "197Au", "quadrupole_coupling_size_MHz": 62.1, "highest_NQR_line_MHz": 31.3}, "Au3": {"Vzz_1e21_V_per_m2": 5.95, "asymmetry": 0.7, "Vzz_axis": "at 87° to its shortest bond (to Au)", "isotope": "197Au", "quadrupole_coupling_size_MHz": 78.7, "highest_NQR_line_MHz": 42.5}, "Au4": {"Vzz_1e21_V_per_m2": -6.01, "asymmetry": 0.84, "Vzz_axis": "towards a neighbouring Pt", "isotope": "197Au", "quadrupole_coupling_size_MHz": 79.4, "highest_NQR_line_MHz": 44.2}, "Au5": {"Vzz_1e21_V_per_m2": -2.99, "asymmetry": 0.5, "Vzz_axis": "at 82° to its shortest bond (to Au)", "isotope": "197Au", "quadrupole_coupling_size_MHz": 39.6, "highest_NQR_line_MHz": 20.6}, "Au6": {"Vzz_1e21_V_per_m2": -4.71, "asymmetry": 0.28, "Vzz_axis": "towards a neighbouring Pt", "isotope": "197Au", "quadrupole_coupling_size_MHz": 62.3, "highest_NQR_line_MHz": 31.5}, "Au7": {"Vzz_1e21_V_per_m2": -5.98, "asymmetry": 0.47, "Vzz_axis": "at 43° to its shortest bond (to Pt)", "isotope": "197Au", "quadrupole_coupling_size_MHz": 79.1, "highest_NQR_line_MHz": 41.0}, "Au8": {"Vzz_1e21_V_per_m2": -5.65, "asymmetry": 0.42, "Vzz_axis": "at 40° to its shortest bond (to Pt)", "isotope": "197Au", "quadrupole_coupling_size_MHz": 74.7, "highest_NQR_line_MHz": 38.5}}}, "ground_state": {"method": "r²SCAN", "program": "dft", "energy_above_hull_meV_per_atom": 30, "magnetic_order": "none"}, "notes_on_the_results": {"notes": ["At Au2, a coarser mesh of k-points changes the gradient by 5%.", "At Au5, a coarser mesh of k-points changes the gradient by 6%.", "By Löwdin's projections in the DFT code, Au3's d orbitals hold 9.76 electrons, and dxy + dx²−y² − (dxz + dyz)/2 − dz² is −0.01, with z along the axis of Vzz; Au4's d orbitals hold 9.76 electrons, and dxy + dx²−y² − (dxz + dyz)/2 − dz² is +0.02, with z along the axis of Vzz; Au7's d orbitals hold 9.74 electrons, and dxy + dx²−y² − (dxz + dyz)/2 − dz² is +0.02, with z along the axis of Vzz. These counts move charge from anions to cations, so they compare only between sites with like neighbours, and to about 0.03 electron. A positive imbalance makes Vzz more positive, but uneven p orbitals, which aren't counted, often outweigh it.", "The gradient at Pt1, Pt2, Pt3 and Pt4 is what is left of large parts that cancel.", "The gradient at Au1, Au2, Au3, Au4, Au5, Au6, Au7 and Au8 is less sure than the known error says. Those of linear gold(I) were 11 to 38% too small, and those of square-planar gold(III) up to 1.9 mm/s off, most of all where the measured one is near zero.", "At Pt1, Pt2, Pt3, Pt4, Ag1 and Ag2, a coarser mesh of k-points may change the gradient by up to a quarter, or by 0.04 × 10²¹ V/m² where it is small.", "We haven't compared a gradient at Pt1, Pt2, Pt3 and Pt4 with measurement, so the known error doesn't cover it.", "Where the asymmetry is near 1, Vzz's sign and axis say little."]}, "run_times": {"this_property": ["r²SCAN single point with electric field gradients (14 atoms, 880 k-points): 3.9 min on 16 vCPUs (Intel Xeon).", "r²SCAN single point with electric field gradients on a coarser k-mesh as a check (14 atoms, 400 k-points): 77 s on 16 vCPUs (Intel Xeon).", "r²SCAN single point (14 atoms, 400 k-points): 2.1 min on 16 vCPUs (Intel Xeon).", "Together these used 1.9 vCPU-hours."]}}